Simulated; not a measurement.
{"formula": "CaMg2As2", "space_group": "P-3m1", "property": "infrared spectrum", "method": {"name": "r²SCAN, from the harmonic vibrations at Γ and the Born charges", "program": "dft", "known_error": "In our tests of r²SCAN on 200 measured infrared and Raman lines of 41 crystals, half of the frequencies were within 1.6% and nine in ten within 7%, soft ones worst, but no intensity was compared with a measurement."}, "notes": ["By symmetry, the optical modes are 2A1g + 2Eg, seen in Raman spectra alone; and 2A2u + 2Eu, seen in infrared spectra alone.", "The lines are at their harmonic, transverse frequencies. Stability away from Γ wasn't calculated. Intensities are areas, averaged over directions and for a mole of the formula as it's written. A relative one has the largest as 100, and is null where symmetry forbids the line. Brackets give the direction of the field that is absorbed. Only the main shares of the kinetic energy are given. A line with no motion named may still stretch bonds.", "The remaining notes are on the crystal's structure and ground state.", "The gap in r²SCAN is typically 20 to 30% too narrow, by our tests."], "values": {"infrared_active_lines": 4, "strongest_line_cm-1": 262, "its_intensity_km_per_mol": 891, "total_intensity_km_per_mol": 1814, "highest_polar_longitudinal_frequency_cm-1": 313, "lines": [{"frequency_cm-1": 114, "symmetry": "Eg", "relative_intensity": null, "raman_active": true, "kinetic_energy": "As 86%"}, {"frequency_cm-1": 152, "symmetry": "Eu (⊥ c)", "relative_intensity": 34, "raman_active": false, "kinetic_energy": "Ca 83%"}, {"frequency_cm-1": 170, "symmetry": "A1g", "relative_intensity": null, "raman_active": true, "kinetic_energy": "As 100%"}, {"frequency_cm-1": 178, "symmetry": "A2u (∥ c)", "relative_intensity": 60, "raman_active": false, "kinetic_energy": "Ca 58%, As 32%"}, {"frequency_cm-1": 250, "symmetry": "A1g", "relative_intensity": null, "raman_active": true, "kinetic_energy": "Mg 100%", "motion": "stretches Mg–As"}, {"frequency_cm-1": 262, "symmetry": "Eu (⊥ c)", "relative_intensity": 100, "raman_active": false, "kinetic_energy": "Mg 75%, As 25%", "motion": "stretches Mg–As"}, {"frequency_cm-1": 281, "symmetry": "Eg", "relative_intensity": null, "raman_active": true, "kinetic_energy": "Mg 86%", "motion": "stretches Mg–As"}, {"frequency_cm-1": 282, "symmetry": "A2u (∥ c)", "relative_intensity": 10, "raman_active": false, "kinetic_energy": "Mg 70%, Ca 25%", "motion": "stretches Mg–As"}]}, "structure": {"cell": {"a": 4.347, "c": 7.116}, "sites": [["Ca", "1a", 0, 0, 0], ["Mg", "2d", "1/3", "2/3", 0.3662], ["As", "2d", "1/3", "2/3", 0.7493]], "relaxed_in": "r²SCAN", "starting_structure": "a measured one from the Crystallography Open Database"}, "ground_state": {"method": "r²SCAN", "program": "dft", "energy_above_hull_meV_per_atom": 0, "magnetic_order": "none"}, "notes_on_the_results": {"notes": ["The Born charges, as means over directions and each element's atoms, are 2.39 for Ca, 1.73 for Mg and −2.93 for As."]}, "run_times": {"this_property": ["r²SCAN DFPT Γ-point phonons, permittivity and Born charges with their ground state (5 atoms, 144 k-points, 600-point k-mesh for the field's response in a reduced basis): 60 s on 16 vCPUs (AMD EPYC)."]}}